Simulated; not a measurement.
{"formula": "Sr2HfZrP4", "space_group": "P2/m", "property": "relaxed structure and formation energy", "method": {"name": "r²SCAN", "program": "dft", "known_error": "On compounds other than oxides and halides in our tests, it missed measured formation enthalpies by 0.06 eV per atom and volumes by 1.6% on average. Its competing phases and elements may have used any of our builds. Put on one zero, their energies agreed within 0.13 meV per atom in nine of ten, but about one magnetic run in fifty ended in another state."}, "notes": ["A learned potential took the relaxation's first steps, and DFT finished it. No distortion of lower symmetry was looked for, except any that an order of spins or orbitals brings, so the crystal may be unstable against one.", "The values with spin–orbit coupling rest on a further run, with no atom moved. All the others leave it out.", "The hull is built from a list of measured and predicted phases of these elements, in the same method. Most of those were relaxed by a learned potential and then loosely by DFT, which in a few left the potential's cell as it was.", "In our tests the cohesive energies of 22 transition metals missed by 0.4 eV per atom on average, and a compound carries its elements' errors in proportion.", "The states at the Fermi level are averaged over about 0.1 eV.", "A label such as Sr1 counts that element's sites, in the structure's order.", "Our list of phases has no other structure of this formula, so none was compared."], "values": {"formation_energy_eV_per_atom": -1.416, "energy_above_hull_meV_per_atom": 0, "cohesive_energy_eV_per_atom": 5.06, "band_gap_eV": 0.0, "states_at_fermi_level_per_eV_per_atom": 0.1, "unenhanced_sommerfeld_coefficient_mJ_per_K2_per_mol_of_atoms": 0.22, "density_g_per_cm3": 5.15, "volume_Å3_per_atom": 22.93, "magnetic_order": "none", "formation_energy_with_spin_orbit_eV_per_atom": -1.415, "band_gap_with_spin_orbit_eV": 0.0, "states_at_fermi_level_with_spin_orbit_per_eV_per_atom": 0.1, "dimensions_of_bonding": 3, "is_polar": false, "nearest_neighbours_Å": {"Hf–P": 2.67, "Zr–P": 2.69, "Sr–P": 3.01}, "neighbours": {"Sr1": "6 P at 3.01 Å [SrP₆ octahedron, angles 81 to 99°]", "Sr2": "6 P at 3.03 Å [SrP₆ octahedron, angles 81 to 99°]", "Hf": "6 P (2 at 2.67 and 4 at 2.68 Å) [HfP₆ octahedron, angles 86 to 94°]", "Zr": "6 P at 2.69 Å [ZrP₆ octahedron, angles 86 to 94°]", "P1": "2 Hf at 2.68 Å, 1 Zr at 2.69 Å and 3 Sr (1 at 3.01 and 2 at 3.03 Å)", "P2": "1 Hf at 2.67 Å, 2 Zr at 2.69 Å and 3 Sr (2 at 3.01 and 1 at 3.03 Å)"}, "shortest_distances_of_other_pairs_Å": {"Sr–Sr": 3.92, "Hf–Zr": 3.92, "Hf–Hf": 3.92, "Zr–Zr": 3.92}, "lowest_mixture_of_other_formulas": [{"formula": "SrHfP2", "space_group": "R-3m", "share_of_atoms": 0.5, "formation_energy_eV_per_atom": -1.401, "structure_is_from": "Alexandria"}, {"formula": "SrZrP2", "space_group": "R-3m", "share_of_atoms": 0.5, "formation_energy_eV_per_atom": -1.432, "structure_is_from": "Alexandria"}], "energy_above_that_mixture_meV_per_atom": 0}, "structure": {"cell": {"a": 6.796, "b": 3.925, "c": 7.242, "beta": 108.24}, "sites": [["Sr", "1a", 0, 0, 0], ["Sr", "1e", 0.5, 0.5, 0], ["Hf", "1f", 0, 0.5, 0.5], ["Zr", "1g", 0.5, 0, 0.5], ["P", "2m", 0.2342, 0, 0.7088], ["P", "2n", 0.2612, 0.5, 0.2901]], "relaxed_in": "r²SCAN", "before_relaxation": {"source": "a calculated one from the Alexandria database", "space_group": "P2/m", "cell": {"a": 6.778, "b": 3.923, "c": 7.255, "beta": 108.18}, "sites": [["Sr", "1a", 0, 0, 0], ["Sr", "1e", 0.5, 0.5, 0], ["Hf", "1f", 0, 0.5, 0.5], ["Zr", "1g", 0.5, 0, 0.5], ["P", "2m", 0.2341, 0, 0.7092], ["P", "2n", 0.2607, 0.5, 0.2895]]}}, "notes_on_the_results": {"notes": ["Through its 6 P, Sr1 shares edges with 6 Sr, 4 Hf and 2 Zr, and corners with 6 Zr. Through its 6 P, Sr2 shares edges with 6 Sr, 2 Hf and 4 Zr, and corners with 6 Hf. Through its 6 P, Hf shares edges with 6 Sr, 2 Hf and 4 Zr, and corners with 6 Sr. Through its 6 P, Zr shares edges with 6 Sr, 4 Hf and 2 Zr, and corners with 6 Sr.", "The formation energy is relative to fcc Sr (ferromagnetic in r²SCAN, unlike the real metal; the moments lower that metal by about 8 meV per Sr atom), hcp Hf, ω-Zr (lower in r²SCAN than its usual form) and black P (measured enthalpies usually start from red P or else from white P, which lies higher).", "No moments survive from a start with parallel spins.", "It has no gap, as the valence and conduction bands overlap, by at least 0.60 eV.", "With spin–orbit coupling it has no gap, as the valence and conduction bands overlap by at least 0.57 eV. Without it there is none, as they overlap by at least 0.60 eV. The two overlaps come from different k-points, so a change in them needn't all be the coupling's."]}, "run_times": {"relaxation_and_ground_state": ["The learned potential PET-MAD, first guess at the structure, which DFT may not use (8 atoms): 10 s on 4 vCPUs (Intel Xeon).", "r²SCAN single point, 3 runs (8 atoms): from 11 s (168 k-points, light settings) to 15 s (168 k-points, spin-polarised, light settings) on 4 vCPUs (AMD EPYC), summing to 38 s.", "r²SCAN single point (8 atoms, 490 k-points): 12 s on 16 vCPUs (AMD EPYC).", "r²SCAN relaxation (8 atoms, 210 k-points, 5 steps): 10 s on 16 vCPUs (AMD EPYC).", "r²SCAN single point with band energies, 2 runs (8 atoms, 240 k-points): 10 s (bands at 343 k-points) and 19 s (bands at 1,135 k-points) on 16 vCPUs (AMD EPYC).", "r²SCAN single point with band energies (8 atoms, 240 k-points, bands at 21 k-points): 16 s on 4 vCPUs (AMD EPYC).", "r²SCAN single point with density of states (8 atoms, 96 k-points, 768-point k-mesh for the density of states): 11 s on 16 vCPUs (AMD EPYC).", "r²SCAN+SOC single point with density of states (8 atoms, 96 k-points, 768-point k-mesh for the density of states): 27 s on 16 vCPUs (AMD EPYC).", "r²SCAN+SOC single point with band energies (8 atoms, 96 k-points, bands at 14 k-points): 12 s on 16 vCPUs (AMD EPYC).", "Together these used 31 vCPU-minutes."]}}